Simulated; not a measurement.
{"formula": "LaMgIrO6", "space_group": "P312", "property": "Bader charges", "method": {"name": "r²SCAN, with Bader's analysis of the density", "program": "our DFT code", "known_error": "In our tests on over 100 crystals, our DFT code's and VASP's mean charges of an element differed by 0.01 e in the median, and by about 0.3 e at most, in perchlorates, where our DFT code's match a calculation with all the electrons."}, "notes": ["A Bader charge is not an oxidation state: in a salt it's usually smaller, and in an alloy it also counts how the atoms share the space.", "Our own script averages the atoms' charges, and gives any maximum of the density on a bond between two like atoms of a non-metal or metalloid to those atoms.", "Electrons between the atoms, as in an electride, count as an atom's unless the density has a maximum there.", "The values leave out spin–orbit coupling.", "The remaining notes are on the crystal's structure and ground state.", "Without a U, r²SCAN can turn an insulating oxide or halide with moments into a metal.", "The magnetic orders were compared without spin–orbit coupling, which is strong on Ir, and can change which is lowest.", "r²SCAN can give a metal moments that are too large, or that the real one lacks, and can choose the wrong order."], "caution": "The crystal's structure or ground state is in some doubt; see the notes after the results.", "structure": {"cell": {"a": 5.208, "c": 5.134}, "sites": [["La", "1a", 0, 0, 0], ["Mg", "1d", "1/3", "2/3", 0.5], ["Ir", "1f", "2/3", "1/3", 0.5], ["O", "6l", 0.3792, 0.0237, 0.7096]], "relaxed_in": "r²SCAN", "starting_structure": "a calculated one from the Alexandria database"}, "values": {"mean_charges_e": {"La": 2.28, "Mg": 1.76, "Ir": 2.46, "O": -1.08}, "mean_basin_volumes_Å3": {"La": 19.2, "Mg": 4.5, "Ir": 10.0, "O": 14.5}}, "ground_state": {"method": "r²SCAN", "program": "our DFT code", "energy_above_hull_meV_per_atom": 76, "magnetic_order": "ferromagnetic"}, "notes_on_the_results": {"notes": ["The remaining notes are on the crystal's structure and ground state.", "The Ir ions lie on a symmetry axis and, by a rough count from the net moment, may have their d level partly filled. Uniform strains that split it led to no clearly lower state, but no run started from a Jahn–Teller distortion that alternates from ion to ion. So r²SCAN could have missed a gap that needs such a distortion, or an order of the orbitals or charges."]}, "run_times": {"this_property": ["Our DFT code, r²SCAN single point with Bader charges (9 atoms, 1,536 k-points, spin-polarised): 45 s on 16 vCPUs (AMD EPYC)."]}}